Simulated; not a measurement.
{"formula": "Fe4Rh", "space_group": "I4/m", "property": "magnetocrystalline anisotropy and orbital moments", "method": {"name": "r²SCAN with spin–orbit coupling, in the projected form, by second variation, summed by tetrahedra, without the spins' canting", "program": "dft", "known_error": "On 20 ferromagnetic metals in our tests, given their measured structures and orders, it had the measured easy direction for 16 and the anisotropy constant within a factor of two for 10, but another order can reverse its sign. r²SCAN has no unique form for spins that can tilt. On 60 random magnets with small cells, in the DFT code but with smearing, older PAW data and coarser k-meshes, the spin–orbit part in its multicollinear form, which we trust less, differed from the projected form's by a median of 21%, and had the other sign for 6."}, "notes": ["The anisotropy field is 2K/M, the magnetic hardness is √(K/μ₀M²), and the bound on the energy product is for a coercivity as large as that field.", "The anisotropy is for 0 K, and includes the dipolar energy. We haven't tested the orbital moments against measurements.", "The remaining notes are on the crystal's structure and ground state.", "r²SCAN puts the magnetic metals Cr, Fe and Co too low in energy beside many of their compounds, so one that has been made can seem unstable, most of all where that element is among its competing phases.", "r²SCAN can give a metal moments that are too large, or that the real one lacks, and can choose the wrong order."], "caution": "Some of these results are doubtful; see the notes after them.", "structure": {"cell": {"a": 6.52, "c": 2.912}, "sites": [["Fe", "8h", 0.1953, 0.3984, 0], ["Rh", "2a", 0, 0, 0]], "relaxed_in": "r²SCAN", "starting_structure": "a calculated one from the Alexandria database"}, "values": {"anisotropy_constant_MJ_per_m3": 0.17, "anisotropy_energy_meV_per_magnetic_atom": 0.017, "easy_axis": "c", "direction_is_clear_of_the_k_point_error": true, "anisotropy_field_T": 0.19, "magnetic_hardness_parameter": 0.2, "bound_on_the_energy_product_kJ_per_m3": 318, "spin_magnetisation_T": 2.28, "orbital_moments_μB": {"spins along c": {"Fe": 0.057, "Rh": 0.06}, "spins along a": {"Fe": 0.055, "Rh": 0.057}}}, "measured": ["Measured on Fe0.8Rh0.2 (alloy): saturation moment per atom 2.42 μB."], "ground_state": {"method": "r²SCAN", "program": "dft", "energy_above_hull_meV_per_atom": 7, "magnetic_order": "ferromagnetic"}, "notes_on_the_results": {"notes": ["Spin–orbit coupling is added to the collinear state by second variation. In r²SCAN the spin moments within atomic spheres are Fe 2.95, Rh 0.94 μB. The magnetic atoms are taken to be those of Fe.", "The easy axis is c. Spins at right angles to it, along a, cost 0.0168 meV per magnetic atom more, so K = 0.174 MJ/m³, to within about 0.043 from the k-points and how they are summed.", "In meV per magnetic atom, the energy along a less that along c is made of +0.0098 from spin–orbit coupling in second variation with smearing, +0.0012 from removing the smearing and +0.0058 from the dipolar fields between the atoms (without a sample's shape). Half the change in each element's spin–orbit energy is Fe +0.0294, Rh −0.0201. That splits what two elements cause together equally between them, and would add up to the first part if second order were exact.", "Orbital moments are means over a site's atoms, projected on orthogonalised (Löwdin) atomic orbitals, in second variation, and positive where parallel to the atom's spin.", "The elements' parts nearly cancel, so second variation may be far off a self-consistent result.", "The dipolar part is summed over the spin density of the run without spin–orbit coupling. It leaves out each atom's field on itself, taking an atom to be all the points that lie nearest to it. With touching spheres as the atoms, it would be +0.0054 meV per magnetic atom, in place of +0.0058.", "In its projected form, r²SCAN sees the spin density only along the direction that is being tested, so a tilt of the spins away from that direction has no exchange field. Symmetry lets the spins cant when they lie along some of these directions. The projected form leaves out the energy of that canting, which can exceed the whole anisotropy, and reverse its sign.", "The finest k-mesh has 5,184 points. The directions' energies are summed on it by tetrahedra, which have no smearing but converge more slowly with the k-mesh. The density, the spin and orbital moments and the elements' shares have a Gaussian smearing of 0.1 eV. The PAW data and the cutoff, of 561 eV, are the defaults of the DFT code.", "The remaining notes are on the crystal's structure and ground state.", "The ground state leaves out spin–orbit coupling, which is strong on Rh, and can change or remove the moments, and with them the order and any gap."]}, "run_times": {"this_property": ["r²SCAN single point (5 atoms, 648 k-points, spin-polarised): 19 s on 4 vCPUs (Intel Xeon).", "NumPy and SciPy, dipolar sum over the spin density: 3 s on 4 vCPUs (Intel Xeon).", "r²SCAN single point with force-theorem magnetic anisotropy, continued from the converged state (5 atoms, 648 k-points, 5,184-point k-mesh for the non-self-consistent bands, spin-polarised): 3.0 min on 4 vCPUs (Intel Xeon).", "Together these used 13 vCPU-minutes."]}}